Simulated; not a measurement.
{"series": "Capture at the levels of P_O in α-Al₂O₃", "what_changes": "the charge", "about": "These values are gathered from the members' own records, and the series may have further members that aren't given here. A pair of members is compared in the methods that have both. The methods disagree on it if two put it in opposite orders, each by more than any stated margin, and it's otherwise too close to tell if one is within that margin. Signs are counted likewise. A percentage is null where the mean size is within the margin. Agreement between methods doesn't show that they're right.", "quantities": [{"quantity": "the level above the valence band, in eV", "methods_and_checks": ["DFT, in supercells of 120 to 224 sites, with the screened hybrid HSE06, r²SCAN with 1/ε∞ of exact exchange (DD-r²SCAN), the middle-range hybrid HISS and plain r²SCAN. Each has its own band edges and its own curves, along the line between the two charges' minima. A small v is a vacancy. HSE06's levels passed their lab check, missing 55 measured ones, mostly in Si, Ge and GaN, by 0.13 eV on average (10% of the gap), while HISS's and r²SCAN's failed it. HSE06's differences within a host missed by 0.14 eV, nearly their own mean size, its only three in oxides were about 0.4 eV too shallow, and no gate oxide or silicon nitride was checked."], "members": [{"member": "(+7/+6)", "note": "+6 is never the stable charge. Its own record has further notes. In P_O(+7), P has left its site. In P_O(+6), P has left its site. The search for starts, in HSE06 or r²SCAN, met a state well under its own lowest P_O(+6), at this charge or another, in which the host had rearranged further or another defect had formed. That state wasn't taken as a start.", "HSE06": 3.39, "DD-r²SCAN": 4.47, "HISS": 4.12, "r²SCAN": 2.5}, {"member": "(+5/+4)", "note": "Its own record has further notes. In P_O(+5), P has left its site. In P_O(+4), P has left its site.", "HSE06": 2.19, "DD-r²SCAN": 3.11, "HISS": 2.74, "r²SCAN": 1.38}, {"member": "(+4/+3)", "note": "Its own record has further notes. In P_O(+4), P has left its site. In P_O(+3), P has left its site.", "HSE06": 2.99, "DD-r²SCAN": 4.14, "HISS": 3.65, "r²SCAN": 2.25}, {"member": "(+2/+1)", "note": "+2 is never the stable charge. Its own record has further notes.", "HSE06": 2.77, "DD-r²SCAN": 3.86, "HISS": 3.37, "r²SCAN": 2.05}, {"member": "(+1/0)", "note": "Its own record has further notes.", "HSE06": 3.67, "DD-r²SCAN": 4.62, "HISS": 4.29, "r²SCAN": 2.74}, {"member": "(0/-1)", "HSE06": 4.38, "DD-r²SCAN": 5.5, "HISS": 5.05, "r²SCAN": 3.68}], "agreement": {"margin": 0.03, "all methods": {"on_each_member's_sign": {"disagree": 0}, "on_each_pair's_order": {"agree": 15, "disagree": 0}}, "DD-r²SCAN against HSE06": {"on_each_member's_sign": {"disagree": 0}, "on_each_pair's_order": {"agree": 15, "disagree": 0}, "mean_difference": 1.05, "mean_absolute_difference_as_percent_of_the_mean_size": 32.5, "mean_absolute_difference_in_changes_between_members_as_percent_of_their_mean_size": 11.9}, "HISS against HSE06": {"on_each_member's_sign": {"disagree": 0}, "on_each_pair's_order": {"agree": 15, "disagree": 0}, "mean_difference": 0.638, "mean_absolute_difference_as_percent_of_the_mean_size": 19.8, "mean_absolute_difference_in_changes_between_members_as_percent_of_their_mean_size": 8.2}, "r²SCAN against HSE06": {"on_each_member's_sign": {"disagree": 0}, "on_each_pair's_order": {"agree": 15, "disagree": 0}, "mean_difference": -0.798, "mean_absolute_difference_as_percent_of_the_mean_size": 24.7, "mean_absolute_difference_in_changes_between_members_as_percent_of_their_mean_size": 12.3}}}, {"quantity": "the mean of the two charges' relaxation energies, in eV", "methods_and_checks": ["DFT, in supercells of 120 to 224 sites, with the screened hybrid HSE06, r²SCAN with 1/ε∞ of exact exchange (DD-r²SCAN), the middle-range hybrid HISS and plain r²SCAN. Each has its own band edges and its own curves, along the line between the two charges' minima. A small v is a vacancy. These missed their lab check: 20 in HSE06, mostly in GaN, were too large by 0.17 eV on average (53% of their mean), as an offset and not a factor, though changes within a host were good to 28%."], "members": [{"member": "(+7/+6)", "note": "+6 is never the stable charge. Its own record has further notes. In P_O(+7), P has left its site. In P_O(+6), P has left its site.", "HSE06": 1.75, "DD-r²SCAN": 1.83, "HISS": 1.87, "r²SCAN": 1.72}, {"member": "(+5/+4)", "note": "Its own record has further notes. In P_O(+5), P has left its site. In P_O(+4), P has left its site.", "HSE06": 1.34, "DD-r²SCAN": 1.4, "HISS": 1.41, "r²SCAN": 1.27}, {"member": "(+4/+3)", "note": "Its own record has further notes. In P_O(+4), P has left its site. In P_O(+3), P has left its site.", "HSE06": 1.7, "DD-r²SCAN": 1.84, "HISS": 1.85, "r²SCAN": 1.68}, {"member": "(+2/+1)", "note": "+2 is never the stable charge. Its own record has further notes.", "HSE06": 1.48, "DD-r²SCAN": 1.57, "HISS": 1.58, "r²SCAN": 1.42}, {"member": "(+1/0)", "note": "Its own record has further notes.", "HSE06": 2.55, "DD-r²SCAN": 2.77, "HISS": 2.79}, {"member": "(0/-1)", "HSE06": 1.18, "DD-r²SCAN": 1.24, "HISS": 1.24, "r²SCAN": 1.16}]}, {"quantity": "the classical barrier to capturing an electron, in eV, where the level is in the gap and the curves give one under 2.5", "methods_and_checks": ["DFT, in supercells of 120 to 224 sites, with the screened hybrid HSE06, r²SCAN with 1/ε∞ of exact exchange (DD-r²SCAN), the middle-range hybrid HISS and plain r²SCAN. Each has its own band edges and its own curves, along the line between the two charges' minima. A small v is a vacancy. These missed their lab check: half of 16 in HSE06 were 0.12 to 2.3 eV where the measured activation energy is under 0.09, so a high one doesn't show that the real capture is slow."], "members": [{"member": "(+7/+6)", "note": "+6 is never the stable charge. Its own record has further notes. In P_O(+7), P has left its site. In P_O(+6), P has left its site. HSE06's and r²SCAN's rest on an extended curve."}, {"member": "(+5/+4)", "note": "Its own record has further notes. In P_O(+5), P has left its site. In P_O(+4), P has left its site. HSE06's is over 2.5."}, {"member": "(+4/+3)", "note": "Its own record has further notes. In P_O(+4), P has left its site. In P_O(+3), P has left its site. HSE06's is over 2.5."}, {"member": "(+2/+1)", "note": "+2 is never the stable charge. Its own record has further notes."}, {"member": "(+1/0)", "note": "Its own record has further notes. r²SCAN's rests on an extended curve."}, {"member": "(0/-1)"}]}, {"quantity": "the classical barrier to capturing a hole, in eV, where the level is in the gap and the curves give one under 2.5", "methods_and_checks": ["DFT, in supercells of 120 to 224 sites, with the screened hybrid HSE06, r²SCAN with 1/ε∞ of exact exchange (DD-r²SCAN), the middle-range hybrid HISS and plain r²SCAN. Each has its own band edges and its own curves, along the line between the two charges' minima. A small v is a vacancy. These missed their lab check: half of 16 in HSE06 were 0.12 to 2.3 eV where the measured activation energy is under 0.09, so a high one doesn't show that the real capture is slow."], "members": [{"member": "(+7/+6)", "note": "+6 is never the stable charge. Its own record has further notes. In P_O(+7), P has left its site. In P_O(+6), P has left its site.", "r²SCAN": 0.06}, {"member": "(+5/+4)", "note": "Its own record has further notes. In P_O(+5), P has left its site. In P_O(+4), P has left its site.", "r²SCAN": 0.0}, {"member": "(+4/+3)", "note": "Its own record has further notes. In P_O(+4), P has left its site. In P_O(+3), P has left its site.", "r²SCAN": 0.08}, {"member": "(+2/+1)", "note": "+2 is never the stable charge. Its own record has further notes. HSE06's, DD-r²SCAN's and HISS's rest on an extended curve."}, {"member": "(+1/0)", "note": "Its own record has further notes. HSE06's is not found, as the level stops moving."}, {"member": "(0/-1)"}]}]}